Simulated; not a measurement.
{"formula": "BeIBr", "space_group": "Ima2", "property": "band gap", "method": {"name": "HSE06, without phonons or spin–orbit coupling, but for the values that name the coupling", "program": "dft"}, "notes": ["HSE06's band edges were sought on its k-mesh, at points where the ground state's bands lie at or near their edges, and where its own levels pointed to a narrower gap. So a place that symmetry doesn't fix is usually taken from those bands, and is only rough.", "The change that spin–orbit coupling makes to the gap is from HSE06 made self-consistent with it.", "Coordinates of k are in the reciprocal axes of the conventional cell."], "structure": {"cell": {"a": 5.757, "b": 5.914, "c": 10.799}, "sites": [["Be", "4a", 0, 0, 0], ["I", "4b", 0.25, 0.2379, 0.1239], ["Br", "4b", 0.25, 0.6942, 0.3896]], "relaxed_in": "r²SCAN+rVV10", "starting_structure": "a calculated one from the Open Quantum Materials Database"}, "values": {"band_gap_eV": 5.5, "gap_type": "indirect", "valence_top_at": "zone-boundary point k = (0, 0, 1)", "conduction_bottom_at": "near k = (0.15, 0, 1)", "least_direct_gap_eV": 5.55, "least_direct_gap_at": "Γ", "band_gap_with_spin_orbit_eV": 5.3, "gap_type_with_spin_orbit": "direct, or nearly so", "least_direct_gap_with_spin_orbit_eV": 5.3}, "ground_state": {"method": "r²SCAN+rVV10", "program": "dft", "energy_above_hull_meV_per_atom": 13, "band_gap_eV": 4.9, "band_gap_with_spin_orbit_eV": 4.74, "magnetic_order": "none"}, "notes_on_the_results": {"notes": ["At their nearest, the two edges' k-points lie 0.16 Å⁻¹ apart."], "on_the_method": {"known_error": "In our tests on ten ionic halides to which it gave 4 to 6 eV, HSE06 was 1.1 to 2.6 eV narrower than the measured band gap."}}, "run_times": {"this_property": ["HSE06 single point with band energies, 2 runs (6 atoms): 10 s (3×3×3 k-mesh, bands at 3 k-points) and 14 s (32 k-points, bands at 5 k-points) on 16 vCPUs (Intel Xeon).", "HSE06+SOC single point with band energies (6 atoms, 3×3×3 k-mesh, bands at 3 k-points): 64 s on 16 vCPUs (Intel Xeon).", "Together these used 23 vCPU-minutes."]}}